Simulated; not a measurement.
{"formula": "CuV2Te4", "space_group": "Pm", "property": "magnetic ground state among collinear orders", "method": {"name": "r²SCAN", "program": "dft", "known_error": "On metals of V to Ni other than oxides and halides in our tests, it told rightly whether a magnet has a net moment or is an antiferromagnet in 82 of 96, made strong magnets' net moments 14% too large on average, and gave moments to 13 of 22 that have no magnetic order. Its competing phases and elements may have used any of our builds. Put on one zero, their energies agreed within 0.13 meV per atom in nine of ten, but about one magnetic run in fifty ended in another state."}, "notes": ["The moments are spins alone, and a site's is that within a sphere whose radius is about 0.4 of its atom's shortest bond.", "A label such as V1 counts that element's sites, in the structure's order.", "The values with spin–orbit coupling rest on a further run, with no atom moved and the spins started along c. All the others leave it out.", "The polarisation is averaged over about 0.1 eV.", "Moments that are too large can reverse the polarisation's sign, as they do in iron.", "In our tests r²SCAN made most magnetic metals' net moments too large, a few by over half. A weak moment can be several times too large, and even a large one may not be real."], "caution": "Some of these results are doubtful; see the notes after them.", "values": {"magnetic_order": "ferromagnetic", "kind_of_order_is_decided_in_this_method": true, "net_moment_μB_per_formula_unit": 3.65, "magnetisation_T": 0.24, "site_moments_μB": {"Cu": -0.06, "V1": 1.94, "V2": 1.93, "Te1": -0.12, "Te2": -0.1, "Te3": -0.15, "Te4": -0.08}, "spin_polarisation_at_fermi_level_percent": 41, "with_spin_orbit": {"sizes_of_spin_moments_μB": {"V": 1.95, "Te": 0.11}, "net_spin_moment_μB_per_formula_unit": 3.7}, "without_it_on_the_same_k_points": {"sizes_of_spin_moments_μB": {"V": 1.94, "Te": 0.11}, "net_spin_moment_μB_per_formula_unit": 3.68}, "list_of_orders": [{"order": "parallel spins", "energy_meV_per_magnetic_atom": 0}, {"order": "spins opposed in none of the V1–V2 pairs at 3.43 Å, none at 4.36 Å, all at 6.91 Å and all of the V1–V1 pairs at 6.99 Å", "energy_meV_per_magnetic_atom": 8.4}, {"order": "spins opposed in none of the V1–V2 pairs at 3.43 Å, all at 4.36 Å, all at 6.91 Å and all of the V1–V1 pairs at 6.99 Å", "energy_meV_per_magnetic_atom": 29}, {"order": "spins opposed in all of the V1–V2 pairs at 3.43 Å, none at 4.36 Å, none at 6.91 Å and all of the V1–V1 pairs at 6.99 Å", "energy_meV_per_magnetic_atom": 180}]}, "structure": {"cell": {"a": 6.681, "b": 3.946, "c": 6.986, "beta": 107.71}, "sites": [["Cu", "1a", 0, 0, 0], ["V", "1a", 0.1874, 0, 0.4144], ["V", "1b", 0.6033, 0.5, 0.4051], ["Te", "1a", 0.4046, 0, 0.1471], ["Te", "1a", 0.8798, 0, 0.6191], ["Te", "1b", 0.3907, 0.5, 0.6663], ["Te", "1b", 0.8986, 0.5, 0.1874]], "relaxed_in": "r²SCAN", "starting_structure": "a calculated one, made by putting other elements into a structure from the Materials Project or the Crystallography Open Database and relaxing it with the learned potential PET-OMat"}, "ground_state": {"method": "r²SCAN", "program": "dft", "energy_above_hull_meV_per_atom": 40}, "notes_on_the_results": {"notes": ["By their coarse meshes of k-points, the list's energies can be several meV off.", "This is the lowest state found from 13 collinear starts. The list's distances and energies, per V, are from rougher runs with fewer k-points, on the structure relaxed from parallel spins. With the two compared states relaxed and with the full k-points, the best other state lies 9.1 meV per V higher. The list leaves out further states, from +29 up."]}}